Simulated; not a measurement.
{"material": "P6₃/mcm Ti₅Si₃(10-11) on P6₃/mmc Zr₃Al₃C₅(0001)", "family": "joints between two conductors", "design": {"substrate": "Zr3Al3C5", "film": "Ti5Si3", "fit": 1}, "method": "One abrupt interface between two stoichiometric slabs in vacuum, at 0 K, with the film strained to the substrate. Indices are on the axes of each space group's standard setting. Each crystal was relaxed beforehand in r²SCAN+rVV10 in VASP. The learned potential PET-MAD ranked its faces and endings, and with D3 chose the arrangement, and but for magnetic metals and some other magnets set the film's thinning and inner displacements and each slab's far face, which DFT holds as they are. r²SCAN+rVV10 in our DFT code (PAW, 480 eV, dipole correction) relaxed up to 6 Å on each side of the interface, and the same atoms of each slab alone, for up to three pairs of endings. The values are those of the pair with the highest work of separation less the cost of its two cuts, which is the potential's less what the bare slabs gain in DFT.", "check_against_measurements": {"summary": "The works were compared with published values for 30 pairs. The 6 pairs of solid elements, whose values rest on estimated surface energies, were 0.27 J/m² off (root mean square), but the 24 of a metal on a carbide, nitride or boride, mostly measured as liquid drops and then raised by 28% (the median by which the solid metals' calculated surface energies exceed their liquids' measured surface tensions), were 1.3 J/m² too high on average, and their differences hardly beat predicting none (1.15 against 1.26 J/m²). The work functions of 41 faces, nearly all of elements, were 0.31 eV off, and 0.11 eV too low on average. Works between other compounds, and the distance, are unchecked. About a fifth of the library was added after this comparison: most of its magnets, ordered alloys and semimetals, every crystal of over 24 atoms, and those with Pr, Nd or a noble gas.", "properties": {"work of separation": {"bar": "missed, with an error in a change of 1.18 J/m², against a bar of 0.45 and 1.44 for predicting no change", "least_change_taken_as_resolved": "1.45 J/m²"}, "contact potential": {"bar": "missed, with an error in a change of 0.41 eV, against a bar of 0.30 and 0.82 for predicting no change", "least_change_taken_as_resolved": "0.45 eV"}}}, "warnings": ["Nothing tests how far the two crystals would react in time, or whether this interface could be grown. Other faces, endings or oxygen contents can give very different values."], "caution": "Some of these results are doubtful; see the notes after them.", "substrate": {"formula": "Zr3Al3C5", "space_group": "P6_3/mmc", "lattice_lengths_A": [3.344, 3.344, 27.586], "face": "(0001)", "cells_in_the_ending": 1, "outer_planes_before_relaxing": "Al, C at 0.7 Å, Zr at 2.3 Å", "on_the_relaxed_bare_face": "each element's outermost atom lies at a depth of 0.0 Å for Al, 0.5 Å for C and 2.2 Å for Zr", "bare_work_function_eV": 2.82}, "film": {"formula": "Ti5Si3", "space_group": "P6_3/mcm", "lattice_lengths_A": [7.44, 7.44, 5.104], "face": "(10-11)", "cells_in_the_ending": 1, "outer_planes_before_relaxing": "Ti₂, TiSi at 0.6 Å, TiSi at 1.0 Å, TiSi at 1.4 Å", "on_the_relaxed_bare_face": "each element's outermost atom lies at a depth of 0.0 Å for Ti and 0.4 Å for Si", "note": "The lattice lengths are the unstrained crystal's, and the bare levels the strained film's.", "bare_work_function_eV": 3.47}, "fit": "2 cells of Ti₅Si₃(10-11) on 12 of Zr₃Al₃C₅(0001), with [11-2-3] along [5-4-10], in 116.2 Å² and 228 atoms; the film is strained by −1.2% and −3.8% in the plane and +1.8% along its normal", "values": {"work_of_separation_J_per_m2": 3.03, "shortest_distance_across_A": 2.08, "contact_potential_eV": 0.65}, "standard_errors": {}, "definitions": {"work_of_separation_J_per_m2": "The energy to part the interface into two relaxed slabs, with the film still strained.", "shortest_distance_across_A": "The shortest distance between an atom of the substrate and one of the film.", "contact_potential_eV": "The film's work function less the substrate's, on the bare faces that join."}, "search": ["the learned potential PET-MAD, with D3's dispersion, relaxed 96 placings of 6 pairs of endings, and has a work of separation of 3.09 J/m² for this one", "Zr₃Al₃C₅ ends, before relaxing and in one cell of its face, in Al, C at 0.7 Å, Zr at 2.3 Å", "Ti₅Si₃ ends, before relaxing and in one cell of its face, in Ti₂, TiSi at 0.6 Å, TiSi at 1.0 Å, TiSi at 1.4 Å"], "other_endings": ["in the same DFT with Ti₅Si₃ ending in Ti, TiSi at 0.6 Å, TiSi at 1.0 Å, TiSi at 1.4 Å (the cut goes through a plane of Ti₂, and leaves it partly filled, with Ti), which ranks 0.19 J/m² behind: contact potential +0.74 eV and work of separation 2.79 J/m², with a bare work function of 3.56 eV for Ti₅Si₃ and Ti–C nearest across (its joined cell's furthest atom, of Ti, moved 0.43 Å)", "in the same DFT with Zr₃Al₃C₅ ending in AlC, Al at 2.0 Å, C at 2.7 Å, which ranks 0.45 J/m² behind: contact potential −0.99 eV and work of separation 2.59 J/m², with a bare work function of 4.46 eV for Zr₃Al₃C₅ and Ti–C nearest across (its joined cell's furthest atom, of Ti, moved 0.51 Å)"], "bonding": "shortest distance across 2.08 Å (Ti–C, the film's atom first); contacts within 1.17 times their covalent radii and 0.7 Å of both atoms' shortest: Ti–C 4.3 per nm² at 2.08–2.59 Å, Si–Al 2.6 per nm² at 2.47–2.58 Å, Ti–Al 21.5 per nm² at 2.51–3.06 Å", "structure": {"cell_A": [[-1.672, 8.689, 0.0], [-13.377, 0.0, 0.0], [0.0, 0.0, 38.4]], "symbols": "Al C Al C Zr C Zr C Zr C Al Al C Al C Zr C Zr C Zr C Al Al C Al C Zr C Zr C Zr C Al Al C Al C Zr C Zr C Zr C Al Al C Al C Zr C Zr C Zr C Al Al C Al C Zr C Zr C Zr C Al Al C Al C Zr C Zr C Zr C Al Al C Al C Zr C Zr C Zr C Al Al C Al C Zr C Zr C Zr C Al Al C Al C Zr C Zr C Zr C Al Al C Al C Zr C Zr C Zr C Al Al C Al C Zr C Zr C Zr C Al Si Ti Ti Si Ti Si Ti Ti Si Ti Ti Si Ti Si Ti Ti Si Ti Ti Si Ti Si Ti Ti Si Ti Ti Si Ti Si Ti Ti Si Ti Ti Si Ti Si Ti Ti Si Ti Ti Si Ti Si Ti Ti Si Ti Ti Si Ti Si Ti Ti Si Ti Ti Si Ti Si Ti Ti Si Ti Ti Si Ti Si Ti Ti Si Ti Ti Si Ti Si Ti Ti Si Ti Ti Si Ti Si Ti Ti Si Ti Ti Si Ti Si Ti Ti", "substrate_atoms": 132, "positions_from_the_learned_potential_A": [[-11.71, 8.69, 6.68], [-8.36, 0.96, 6.88], [-8.36, 0.97, 8.85], [-10.03, 0.0, 9.73], [-10.03, 1.93, 11.15], [-8.36, 0.97, 12.41], [-11.7, 8.69, 13.82], [-10.03, 1.93, 15.18], [-8.38, 0.98, 16.49], [-9.98, 0.1, 18.2], [-10.04, 2.27, 18.75], [-11.71, 2.89, 6.68], [-10.04, 3.86, 6.88], [-10.03, 3.86, 8.85], [-11.7, 2.9, 9.73], [-11.7, 4.83, 11.15], [-10.03, 3.86, 12.41], [-11.71, 2.89, 13.8], [-11.71, 4.83, 15.17], [-10.05, 3.87, 16.44], [-11.76, 2.86, 17.88], [-12.07, 4.62, 18.82], [-13.38, 5.79, 6.68], [-11.71, 6.76, 6.88], [-11.7, 6.76, 8.85], [-13.38, 5.79, 9.73], [-13.38, 7.72, 11.15], [-11.7, 6.76, 12.41], [-13.38, 5.79, 13.8], [-13.37, 7.71, 15.19], [-11.73, 6.71, 16.46], [-13.37, 5.82, 17.83], [-13.37, 7.7, 18.79], [-8.36, 8.69, 6.68], [-5.02, 0.96, 6.88], [-5.01, 0.97, 8.85], [-6.69, 0.0, 9.73], [-6.69, 1.93, 11.15], [-5.02, 0.97, 12.41], [-6.69, 0.01, 13.81], [-6.68, 1.91, 15.19], [-5.02, 0.98, 16.5], [-8.3, 8.65, 18.02], [-6.72, 1.92, 18.72], [-8.36, 2.89, 6.68], [-6.69, 3.86, 6.88], [-6.69, 3.86, 8.85], [-8.36, 2.9, 9.73], [-8.36, 4.83, 11.15], [-6.69, 3.86, 12.41], [-8.36, 2.89, 13.8], [-8.37, 4.84, 15.15], [-6.72, 3.85, 16.41], [-8.33, 2.94, 17.87], [-8.24, 4.79, 18.71], [-10.04, 5.79, 6.68], [-8.36, 6.76, 6.88], [-8.36, 6.76, 8.85], [-10.03, 5.79, 9.73], [-10.03, 7.72, 11.15], [-8.36, 6.76, 12.41], [-10.03, 5.8, 13.8], [-10.04, 7.73, 15.2], [-8.3, 6.77, 16.42], [-10.13, 5.62, 18.21], [-9.98, 7.64, 18.61], [-5.02, 8.69, 6.68], [-1.68, 0.96, 6.88], [-1.67, 0.97, 8.85], [-3.34, 0.0, 9.73], [-3.34, 1.93, 11.15], [-1.67, 0.97, 12.41], [-3.34, 0.01, 13.83], [-3.34, 1.94, 15.22], [-1.67, 0.96, 16.53], [-3.24, 0.11, 18.35], [-3.37, 2.19, 18.81], [-5.02, 2.89, 6.68], [-3.35, 3.86, 6.88], [-3.34, 3.86, 8.85], [-5.02, 2.9, 9.73], [-5.02, 4.83, 11.15], [-3.34, 3.86, 12.41], [-5.01, 2.89, 13.81], [-5.0, 4.85, 15.19], [-3.38, 3.87, 16.46], [-5.08, 2.89, 17.94], [-5.3, 4.79, 18.71], [-6.69, 5.79, 6.68], [-5.02, 6.76, 6.88], [-5.01, 6.76, 8.85], [-6.69, 5.79, 9.73], [-6.69, 7.72, 11.15], [-5.02, 6.76, 12.41], [-6.68, 5.8, 13.79], [-6.67, 7.73, 15.2], [-5.01, 6.73, 16.49], [-6.74, 5.82, 17.83], [-6.64, 7.67, 18.78], [-1.68, 8.69, 6.68], [-11.71, 0.96, 6.88], [-11.7, 0.97, 8.85], [-13.38, 0.0, 9.73], [-13.38, 1.93, 11.15], [-11.7, 0.97, 12.41], [-0.0, 0.01, 13.81], [-13.39, 1.91, 15.19], [-11.7, 0.97, 16.48], [-15.01, 8.63, 17.91], [-13.31, 1.8, 18.75], [-1.68, 2.89, 6.68], [-13.38, 3.86, 6.88], [-13.38, 3.86, 8.85], [-1.67, 2.9, 9.73], [-1.67, 4.83, 11.15], [-13.38, 3.86, 12.41], [-1.68, 2.89, 13.82], [-1.7, 4.82, 15.18], [-13.39, 3.84, 16.42], [-1.59, 2.92, 18.12], [-1.6, 4.91, 18.59], [-3.35, 5.79, 6.68], [-1.68, 6.76, 6.88], [-1.67, 6.76, 8.85], [-3.34, 5.79, 9.73], [-3.34, 7.72, 11.15], [-1.67, 6.76, 12.41], [-3.34, 5.8, 13.81], [-3.36, 7.74, 15.21], [-1.64, 6.79, 16.43], [-3.44, 5.75, 18.22], [-3.15, 7.69, 18.91], [-2.9, 2.92, 31.54], [-3.07, 5.53, 31.72], [-11.59, 1.99, 31.18], [-3.76, 7.93, 31.28], [-4.14, 0.78, 31.17], [-6.44, 1.76, 30.94], [-5.0, 3.73, 30.27], [-1.11, 1.41, 30.26], [-13.01, 3.41, 29.71], [-1.99, 4.38, 29.7], [-7.79, 3.09, 29.32], [-4.03, 5.86, 29.31], [-4.81, 8.32, 28.96], [-3.25, 2.19, 29.05], [-5.52, 1.34, 28.39], [-12.16, 1.3, 28.27], [-1.08, 0.48, 27.68], [-1.21, 3.04, 27.67], [-4.04, 3.92, 27.33], [-1.92, 5.49, 27.3], [-3.93, 7.0, 26.95], [-12.18, 3.55, 26.91], [-6.86, 3.28, 26.27], [-3.2, 1.2, 26.34], [-5.4, 5.27, 25.68], [-13.65, 1.85, 25.59], [-13.54, 4.85, 25.25], [-2.3, 3.33, 25.3], [-2.99, 5.76, 24.95], [-3.12, 8.34, 24.89], [-4.55, 3.13, 24.23], [-11.27, 3.17, 24.3], [-6.87, 2.37, 23.61], [-6.9, 4.89, 23.6], [-2.28, 1.43, 23.28], [-13.5, 2.9, 23.12], [-2.13, 4.42, 22.92], [-4.5, 5.34, 22.9], [-9.07, 3.11, 22.26], [-5.12, 0.84, 22.39], [-3.6, 2.72, 21.5], [-5.94, 3.69, 21.36], [-11.77, 2.41, 21.12], [-0.57, 0.83, 21.24], [-1.25, 3.21, 20.65], [-7.34, 1.61, 21.07], [-3.09, 0.26, 20.56], [-3.52, 5.24, 20.44], [-10.42, 7.26, 31.54], [-8.92, 1.19, 31.72], [-5.74, 6.33, 31.18], [-9.61, 3.58, 31.28], [-11.67, 5.12, 31.17], [-13.96, 6.1, 30.94], [-12.53, 8.08, 30.27], [-8.64, 5.75, 30.26], [-7.16, 7.75, 29.71], [-7.84, 0.04, 29.7], [-1.93, 7.43, 29.32], [-9.88, 1.51, 29.31], [-10.66, 3.97, 28.96], [-10.77, 6.53, 29.05], [-13.04, 5.68, 28.39], [-6.31, 5.65, 28.27], [-8.6, 4.82, 27.68], [-8.73, 7.39, 27.67], [-11.56, 8.26, 27.33], [-7.77, 1.14, 27.3], [-9.79, 2.65, 26.95], [-6.33, 7.9, 26.91], [-14.38, 7.63, 26.27], [-10.73, 5.54, 26.34], [-11.28, 0.94, 25.71], [-7.79, 6.18, 25.63], [-6.02, 0.58, 25.26], [-9.81, 7.69, 25.34], [-8.89, 1.43, 24.95], [-8.96, 4.0, 24.89], [-12.07, 7.5, 24.32], [-5.38, 7.51, 24.3], [-14.31, 6.61, 23.62], [-12.78, 0.5, 23.6], [-9.76, 5.79, 23.35], [-7.65, 7.31, 23.27], [-7.98, 0.14, 23.01], [-10.42, 1.03, 22.84], [-3.04, 7.34, 22.26], [-12.51, 5.06, 22.24], [-11.19, 7.18, 21.91], [-13.52, 7.99, 21.53], [-5.9, 6.64, 21.35], [-8.02, 5.26, 21.29], [-8.49, 7.8, 20.82], [-1.19, 5.81, 20.95], [-10.21, 5.56, 20.33], [-9.62, 0.38, 20.35]], "relaxed_positions_A": [[-11.71, 8.69, 6.68], [-8.36, 0.96, 6.88], [-8.36, 0.97, 8.85], [-10.03, 0.0, 9.73], [-10.03, 1.93, 11.15], [-8.36, 0.97, 12.41], [-11.7, 8.69, 13.81], [-10.03, 1.95, 15.19], [-8.36, 1.0, 16.44], [-9.96, 0.11, 18.16], [-10.0, 2.24, 18.78], [-11.71, 2.89, 6.68], [-10.04, 3.86, 6.88], [-10.03, 3.86, 8.85], [-11.7, 2.9, 9.73], [-11.7, 4.83, 11.15], [-10.03, 3.86, 12.41], [-11.7, 2.9, 13.81], [-11.7, 4.84, 15.21], [-10.03, 3.89, 16.47], [-11.77, 2.86, 17.99], [-12.5, 4.41, 19.2], [-13.38, 5.79, 6.68], [-11.71, 6.76, 6.88], [-11.7, 6.76, 8.85], [-13.38, 5.79, 9.73], [-13.38, 7.72, 11.15], [-11.7, 6.76, 12.41], [-13.37, 5.79, 13.8], [-13.35, 7.72, 15.21], [-11.69, 6.71, 16.51], [-13.4, 5.8, 17.91], [-13.37, 7.71, 18.81], [-8.36, 8.69, 6.68], [-5.02, 0.96, 6.88], [-5.01, 0.97, 8.85], [-6.69, 0.0, 9.73], [-6.69, 1.93, 11.15], [-5.02, 0.97, 12.41], [-6.69, 0.01, 13.79], [-6.67, 1.92, 15.16], [-5.03, 0.99, 16.47], [-8.27, 8.71, 17.92], [-6.7, 1.94, 18.71], [-8.36, 2.89, 6.68], [-6.69, 3.86, 6.88], [-6.69, 3.86, 8.85], [-8.36, 2.9, 9.73], [-8.36, 4.83, 11.15], [-6.69, 3.86, 12.41], [-8.36, 2.9, 13.78], [-8.37, 4.84, 15.14], [-6.7, 3.87, 16.38], [-8.32, 2.96, 17.87], [-8.18, 4.83, 18.7], [-10.04, 5.79, 6.68], [-8.36, 6.76, 6.88], [-8.36, 6.76, 8.85], [-10.03, 5.79, 9.73], [-10.03, 7.72, 11.15], [-8.36, 6.76, 12.41], [-10.03, 5.8, 13.8], [-10.04, 7.73, 15.18], [-8.31, 6.77, 16.4], [-9.92, 5.81, 18.04], [-9.91, 7.78, 18.57], [-5.02, 8.69, 6.68], [-1.68, 0.96, 6.88], [-1.67, 0.97, 8.85], [-3.34, 0.0, 9.73], [-3.34, 1.93, 11.15], [-1.67, 0.97, 12.41], [-3.33, 0.01, 13.81], [-3.32, 1.94, 15.2], [-1.64, 0.96, 16.49], [-3.27, 0.1, 18.36], [-3.36, 2.17, 18.79], [-5.02, 2.89, 6.68], [-3.35, 3.86, 6.88], [-3.34, 3.86, 8.85], [-5.02, 2.9, 9.73], [-5.02, 4.83, 11.15], [-3.34, 3.86, 12.41], [-5.01, 2.9, 13.78], [-4.99, 4.85, 15.17], [-3.37, 3.86, 16.43], [-5.05, 2.9, 17.91], [-5.28, 4.78, 18.7], [-6.69, 5.79, 6.68], [-5.02, 6.76, 6.88], [-5.01, 6.76, 8.85], [-6.69, 5.79, 9.73], [-6.69, 7.72, 11.15], [-5.02, 6.76, 12.41], [-6.68, 5.8, 13.77], [-6.65, 7.74, 15.18], [-5.01, 6.74, 16.46], [-6.69, 5.85, 17.81], [-6.67, 7.69, 18.79], [-1.68, 8.69, 6.68], [-11.71, 0.96, 6.88], [-11.7, 0.97, 8.85], [-13.38, 0.0, 9.73], [-13.38, 1.93, 11.15], [-11.7, 0.97, 12.41], [0.01, 0.01, 13.8], [-13.37, 1.92, 15.2], [-11.69, 0.98, 16.48], [-15.02, 8.63, 17.93], [-13.33, 1.76, 18.78], [-1.68, 2.89, 6.68], [-13.38, 3.86, 6.88], [-13.38, 3.86, 8.85], [-1.67, 2.9, 9.73], [-1.67, 4.83, 11.15], [-13.38, 3.86, 12.41], [-1.66, 2.9, 13.81], [-1.67, 4.82, 15.18], [-13.37, 3.86, 16.45], [-1.59, 2.92, 18.09], [-1.68, 4.89, 18.62], [-3.35, 5.79, 6.68], [-1.68, 6.76, 6.88], [-1.67, 6.76, 8.85], [-3.34, 5.79, 9.73], [-3.34, 7.72, 11.15], [-1.67, 6.76, 12.41], [-3.33, 5.8, 13.8], [-3.34, 7.74, 15.21], [-1.62, 6.79, 16.44], [-3.46, 5.74, 18.21], [-3.19, 7.67, 18.9], [-2.95, 2.86, 31.56], [-3.12, 5.48, 31.74], [-11.64, 1.93, 31.21], [-3.81, 7.87, 31.31], [-4.2, 0.72, 31.2], [-6.49, 1.7, 30.97], [-5.06, 3.68, 30.29], [-1.17, 1.35, 30.29], [-13.06, 3.35, 29.74], [-2.04, 4.32, 29.73], [-7.84, 3.03, 29.34], [-4.08, 5.8, 29.33], [-4.87, 8.26, 28.98], [-3.3, 2.13, 29.08], [-5.57, 1.28, 28.41], [-12.21, 1.24, 28.3], [-1.13, 0.42, 27.7], [-1.26, 2.99, 27.69], [-4.09, 3.86, 27.35], [-1.97, 5.43, 27.33], [-3.99, 6.94, 26.98], [-12.23, 3.49, 26.93], [-6.91, 3.22, 26.3], [-3.26, 1.14, 26.36], [-5.46, 5.21, 25.69], [-13.71, 1.8, 25.6], [-13.59, 4.79, 25.25], [-2.37, 3.28, 25.34], [-3.04, 5.73, 24.97], [-3.18, 8.3, 24.92], [-4.61, 3.11, 24.25], [-11.34, 3.11, 24.32], [-6.93, 2.33, 23.63], [-6.99, 4.85, 23.57], [-2.35, 1.4, 23.32], [-13.56, 2.82, 23.1], [-2.22, 4.34, 22.95], [-4.58, 5.34, 22.93], [-9.11, 3.03, 22.29], [-5.17, 0.79, 22.42], [-3.69, 2.67, 21.49], [-6.0, 3.66, 21.39], [-11.8, 2.36, 21.14], [-0.63, 0.82, 21.28], [-1.33, 3.16, 20.65], [-7.39, 1.56, 21.05], [-3.13, 0.25, 20.56], [-3.59, 5.21, 20.5], [-10.48, 7.2, 31.56], [-8.97, 1.13, 31.74], [-5.79, 6.27, 31.21], [-9.66, 3.53, 31.31], [-11.72, 5.06, 31.2], [-14.02, 6.04, 30.97], [-12.58, 8.02, 30.29], [-8.69, 5.69, 30.29], [-7.21, 7.69, 29.74], [-7.89, -0.02, 29.73], [-1.99, 7.37, 29.34], [-9.94, 1.46, 29.33], [-10.72, 3.92, 28.98], [-10.83, 6.48, 29.08], [-13.09, 5.63, 28.41], [-6.36, 5.59, 28.3], [-8.66, 4.76, 27.7], [-8.78, 7.33, 27.69], [-11.61, 8.21, 27.35], [-7.82, 1.09, 27.33], [-9.84, 2.6, 26.98], [-6.38, 7.84, 26.93], [-14.43, 7.57, 26.3], [-10.78, 5.49, 26.36], [-11.34, 0.87, 25.72], [-7.84, 6.12, 25.64], [-6.08, 0.51, 25.28], [-9.86, 7.64, 25.36], [-8.95, 1.38, 24.97], [-9.02, 3.94, 24.91], [-12.13, 7.44, 24.32], [-5.45, 7.47, 24.34], [-14.34, 6.52, 23.58], [-12.84, 0.42, 23.62], [-9.82, 5.73, 23.36], [-7.72, 7.29, 23.3], [-8.05, 0.1, 23.01], [-10.47, 0.98, 22.85], [-3.09, 7.3, 22.28], [-12.54, 4.96, 22.21], [-11.22, 7.08, 21.88], [-13.57, 7.94, 21.5], [-6.02, 6.6, 21.36], [-8.16, 5.18, 21.25], [-8.6, 7.71, 20.91], [-1.23, 5.74, 21.01], [-10.32, 5.59, 20.08], [-9.67, 0.32, 20.4]], "largest_force_eV_per_A": 0.049}, "notes_on_the_results": {"warnings": ["Zr₃Al₃C₅ has few states at its Fermi level, which its faces, strain or doping can therefore move, and it's calculated without spin–orbit coupling."]}, "run_times": ["structure search with the learned potential PET-MAD and D3 (228 atoms): 863 s on 16 vCPUs (AMD EPYC).", "r²SCAN+rVV10 relaxation of a slab in our DFT code, 7 runs (96 to 228 atoms): 99 to 847 s each on 16 vCPUs (AMD EPYC, Intel Xeon).", "r²SCAN+rVV10 single point of a slab in our DFT code, 3 runs (228 atoms): 393 to 507 s each on 60 vCPUs (AMD EPYC, Intel Xeon).", "r²SCAN+rVV10 single point of a slab in our DFT code, 4 runs (96 to 132 atoms): 175 to 224 s each on 16 vCPUs (AMD EPYC, Intel Xeon)."]}